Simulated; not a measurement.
{"formula": "BaLa2In2O7", "space_group": "P4_2/mnm", "property": "point defect", "of": {"defect": "Sn on In's site"}, "method": {"name": "HSE06 supercell at one k-point, with the atoms held where r²SCAN left them after a search in PBEsol, and corrected for its size", "program": "VASP 6.6.1, with our DFT code for the band gap and the permittivities, and pydefect 0.10.1 for the correction"}, "notes": ["Charges from +1 to −1 were calculated, in a supercell of 96 atoms whose images lie 8.4 Å apart. There, at one mean-value k-point, away from Γ, VASP relaxed ten defect structures with PBEsol, and then, with r²SCAN, the best at each charge that the defect held. A relaxation stops, often at its first step in the second functional, once it is predicted to gain under 4 meV more in the first or 8 meV in the second, and that gain is counted. One that runs out of steps may have up to 50 meV left. The size correction (after Kumagai and Oba) uses a static permittivity of 22.", "Only the nearest neighbours are listed, so longer bonds may be left out.", "The remaining notes are on the crystal's structure and ground state.", "The gap in r²SCAN is typically 20 to 30% too narrow, by our tests."], "caution": "Some of these results are doubtful; see the notes after them.", "structure": {"cell": {"a": 5.942, "c": 20.798}, "sites": [["Ba", "4f", 0.2421, 0.2421, 0], ["La", "8j", 0.2257, 0.2257, 0.1846], ["In", "8j", 0.2424, 0.2424, 0.3989], ["O", "4e", 0, 0, 0.0914], ["O", "4e", 0, 0, 0.3679], ["O", "4g", 0.2969, 0.7031, 0], ["O", "8h", 0, 0.5, 0.1131], ["O", "8j", 0.3136, 0.3136, 0.29]], "relaxed_in": "r²SCAN", "starting_structure": "a measured one from the Crystallography Open Database"}, "values": {"host_band_gap_eV": 4.08, "stable_charges": [1, 0], "further_charges_may_be_stable": true, "transition_levels": [{"charges": "+1/0", "above_valence_band_eV": 4.07, "below_conduction_band_eV": 0.01, "kind": "shallow donor"}]}, "ground_state": {"method": "r²SCAN", "program": "our DFT code", "energy_above_hull_meV_per_atom": 0, "magnetic_order": "none"}, "notes_on_the_results": {"notes": ["VASP then ran HSE06 on four of the defect's structures and on the perfect cell, with the atoms held. Those are the states that were stable in r²SCAN or might become so, and the hybrid hasn't tested any other charge. The valence-band top is the perfect cell's highest level, moved by r²SCAN's step from its k-point to the true top, and the gap of 4.1 eV is HSE06's by our DFT code.", "As the Fermi level rises through the gap, the defect's charge goes from +1 to 0. (+1/0) is shallow: no deeper state of its electron was found, and a hydrogen-like model with a calculated band mass of 0.42 free-electron masses binds it by roughly 0.011 eV. No negative state was found to be stable in the gap (but no starting structure put a second electron into the first one's distortion).", "Counting from the valence-band top, the study from r²SCAN's energies, in the same gap, has (+1/0) at 3.89 eV. That study's energy at a charge of 0 isn't plain r²SCAN's, whose self-interaction tends to spread a carrier. The trapped electron's energy is taken from its orbital, as calculated in the same structure without that carrier. Not all of that study's levels are settled.", "At a charge of +1, it has 6 O at 2.05 to 2.19 Å, where In had 6 O at 2.12 to 2.34 Å.", "These further numbers aren't settled. Another state at a charge of 0 isn't counted, since a carrier has a wide orbital, which in so small a cell gains too much by exchange with itself. If it is counted, then by HSE06's own states, at +1, 0 and −1, (+1/0) lies 0.18 eV inside the conduction band. The energy of so spread an electron depends on the cell. At its one k-point, the perfect crystal's lowest empty level lies 0.71 eV above the conduction-band bottom, and the electron gains up to 0.09 eV by exchange with itself.", "A shallow level's depth isn't the hybrid's own, since the model takes its mass and permittivity from the study in r²SCAN. HSE06 often makes so wide a gap too narrow, by a few tenths of an eV or, in the widest, by over 2 eV, so levels may lie further from one edge or both than is given, and one just inside the true gap may be missed."], "on_the_method": {"known_error": "Twenty donors' levels were 0.13 eV from measured ones on average, but the eight deeper than 0.1 eV were 0.3 off and the worst 1.2."}}, "run_times": {"this_property": ["Our DFT code, r²SCAN single point (48 atoms, 16 k-points): 24 s on 4 vCPUs (AMD EPYC).", "Our DFT code, HSE06 single point with band energies (48 atoms, 16 k-points, bands at 1 k-point): 5.1 min on 32 vCPUs (AMD EPYC).", "Our DFT code, r²SCAN single point with band energies (48 atoms, 36 k-points, bands at 4 k-points): 16 s on 16 vCPUs (AMD EPYC).", "Our DFT code, r²SCAN DFPT Γ-point phonons, permittivity and Born charges with their ground state (48 atoms, 16 k-points, further k-points of its own for the field's response): 3.8 min on 16 vCPUs (AMD EPYC).", "pydefect, finite-size charge corrections, 21 runs: 2 to 9 s each on 4 vCPUs, summing to 79 s.", "Its runs, timed or not, include those on the perfect crystal, and the semilocal search for the defect's structures."]}}